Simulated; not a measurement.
{"formula": "Ba2Al2Si3", "space_group": "C2/m", "property": "relaxed structure and formation energy", "method": {"name": "r²SCAN", "program": "dft", "known_error": "On alloys and other crystals with few anions or none in our tests, it missed measured formation enthalpies by 0.05 eV per atom and volumes by 1.5% on average. Its competing phases and elements may have used any of our builds. Put on one zero, their energies agreed within 0.13 meV per atom in nine of ten, but about one magnetic run in fifty ended in another state."}, "notes": ["A learned potential took the relaxation's first steps, and DFT finished it. No distortion of lower symmetry was looked for, except any that an order of spins or orbitals brings, so the crystal may be unstable against one.", "The hull is built from a list of measured and predicted phases of these elements, in the same method. Most of those were relaxed by a learned potential and then loosely by DFT, which in a few left the potential's cell as it was.", "The states at the Fermi level are averaged over about 0.1 eV.", "A label such as Ba1 counts that element's sites, in the structure's order.", "The formation energy is relative to bcc Ba, fcc Al and diamond Si.", "Our list of phases has no other structure of this formula, so none was compared."], "values": {"formation_energy_eV_per_atom": -0.362, "energy_above_hull_meV_per_atom": 68, "cohesive_energy_eV_per_atom": 3.97, "band_gap_eV": 0.0, "states_at_fermi_level_per_eV_per_atom": 0.39, "unenhanced_sommerfeld_coefficient_mJ_per_K2_per_mol_of_atoms": 0.92, "density_g_per_cm3": 3.63, "volume_Å3_per_atom": 27.01, "magnetic_order": "none", "dimensions_of_bonding": 3, "is_polar": false, "nearest_neighbours_Å": {"Si–Si": 2.29, "Al–Si": 2.55, "Ba–Si": 3.22}, "neighbours": {"Ba1": "7 Si at 3.29 to 3.57 Å, 3 Al (2 at 3.50 and 1 at 3.63 Å) and 1 Ba at 3.91 Å [1 more Si at 4.14 Å]", "Ba2": "6 Si at 3.22 to 3.45 Å, 5 Al (2 at 3.77, 1 at 3.91 and 2 at 3.93 Å) and 1 Ba at 3.91 Å", "Al1": "4 Si (2 at 2.55, 1 at 2.56 and 1 at 2.63 Å), 1 Al at 2.81 Å and 3 Ba (1 at 3.63 and 2 at 3.77 Å) [2 more Al at 3.27 Å]", "Al2": "4 Si (1 at 2.55, 2 at 2.56 and 1 at 2.67 Å), 2 Al at 3.27 Å and 2 Ba at 3.50 Å", "Si1": "4 Al (3 at 2.56 and 1 at 2.63 Å) and 3 Ba (1 at 3.30 and 2 at 3.38 Å)", "Si2": "3 Al at 2.55 Å and 4 Ba (1 at 3.22, 2 at 3.29 and 1 at 3.57 Å)", "Si3": "1 Si at 2.29 Å, 1 Al at 2.67 Å (Si–Si–Al 125°) and 6 Ba (2 at 3.44, 2 at 3.45 and 2 at 3.48 Å)"}, "lowest_mixture_of_other_formulas": [{"formula": "BaAl2Si2", "space_group": "Pnma", "share_of_atoms": 0.429, "formation_energy_eV_per_atom": -0.369, "structure_is_from": "the Materials Project"}, {"formula": "Ba5Al2Si7", "space_group": "C2/m", "share_of_atoms": 0.4, "formation_energy_eV_per_atom": -0.48, "structure_is_by_analogy": true}, {"formula": "BaAlSi", "space_group": "P-6m2", "share_of_atoms": 0.171, "formation_energy_eV_per_atom": -0.469, "structure_is_from": "the Materials Project"}], "energy_above_that_mixture_meV_per_atom": 68}, "structure": {"cell": {"a": 17.476, "b": 4.294, "c": 12.352, "beta": 125.32}, "sites": [["Ba", "4i", 0.1213, 0, 0.4578], ["Ba", "4i", 0.2339, 0, 0.8386], ["Al", "4i", 0.0782, 0, 0.133], ["Al", "4i", 0.4672, 0, 0.1959], ["Si", "4i", 0.0968, 0, 0.9422], ["Si", "4i", 0.3632, 0, 0.731], ["Si", "4i", 0.4413, 0, 0.3886]], "relaxed_in": "r²SCAN", "before_relaxation": {"source": "a calculated one from the Alexandria database", "space_group": "C2/m", "cell": {"a": 17.478, "b": 4.308, "c": 12.419, "beta": 125.47}, "sites": [["Ba", "4i", 0.1198, 0, 0.4557], ["Ba", "4i", 0.2338, 0, 0.8388], ["Al", "4i", 0.079, 0, 0.1328], ["Al", "4i", 0.4657, 0, 0.1964], ["Si", "4i", 0.097, 0, 0.9419], ["Si", "4i", 0.363, 0, 0.731], ["Si", "4i", 0.4399, 0, 0.388]]}}, "notes_on_the_results": {"notes": ["No moments survive from a start with parallel spins."]}, "run_times": {"relaxation_and_ground_state": ["The learned potential PET-MAD, first guess at the structure, which DFT may not use (14 atoms): 19 s on 4 vCPUs (AMD EPYC).", "r²SCAN single point, 2 runs (14 atoms): 13 s (96 k-points, light settings) and 33 s (36 k-points, spin-polarised) on 4 vCPUs (Intel Xeon).", "r²SCAN single point, 2 runs (14 atoms): 8 s (240 k-points) and 13 s (96 k-points, spin-polarised, light settings) on 16 vCPUs (Intel Xeon).", "r²SCAN relaxation (14 atoms, 108 k-points, 6 steps): 11 s on 16 vCPUs (Intel Xeon).", "r²SCAN single point with band energies (14 atoms, 135 k-points, bands at 182 k-points): 17 s on 16 vCPUs (Intel Xeon).", "Together these used 17 vCPU-minutes."]}}